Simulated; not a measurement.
{"material": "amorphous Zn₀.₆Si₀.₄O₁.₄ on 4H-SiC", "family": "amorphous insulators on GaN and silicon carbide", "design": {"channel": "4H-SiC", "host": "Zn", "guest": "Si", "share": 0.4, "nitrogen": 0}, "what": "one cell of amorphous Zn₀.₆Si₀.₄O₁.₄", "formula": "Zn32O74Si21", "method": "Quenched from the melt with the learned potential PET-MAD, which also gave the vibrations, and relaxed with its cell in r²SCAN (our DFT code). The gap with vibrations is from one snapshot, so its difference from the gap at rest is noisy. A gap is at Γ. It passes over one filled level for every 20 anions, and up to as many empty ones that are spread over fewer than ten atoms. The optical permittivity is from r²SCAN in VASP.", "check_against_measurements": {"summary": "Barriers for holes were compared with 18 photoemission values from three groups, mostly of simple oxides on GaN. A change of insulator within one group's values was 0.63 eV off, against 1.03 eV for predicting no change, but among the metal oxides alone it was hardly better than predicting no change. Barriers for electrons failed the same check (1.6 eV off, no better than no change), and oxynitrides, the interface's own dipole and the other properties are unchecked.", "properties": {"barrier for holes": {"bar": "missed, with an error in a change of 0.63 eV, where 0.5 was allowed and predicting no change gives 1.03", "least_change_taken_as_resolved": "0.65 eV"}}, "failed": {"barrier for electrons": "an error in a change of 1.63 eV, against a bar of 0.50 and 1.60 for predicting no change"}}, "known_limit": "Against 12 measured cases on GaN and SiC, ten of this method's conduction edges were within about 0.8 eV, as often high as low. MgO's was about 3 eV too low, and that of an oxide of Al and Ti 1.5 eV too high. So a change in the barrier for electrons between insulators was no better than predicting none.", "caveats": ["By our own rule, a cell is partly crystallised if its cations' strongest Bragg peak is over half a perfect crystal's. Glassy ones have 0.15 to 0.4 of it, and some lie between.", "The hybrid's gaps of these glasses can miss those of real films by about 2 eV either way. Silica's is 9.9 eV against a measured 8.9 (Afanas'ev and Stesmans, 2000), and MgO's barriers on GaN are 2.3 eV for holes and 0.1 for electrons, against a measured 1.2 and 2.8 (Supardan and colleagues, 2019)."], "quench_ps": 15.0, "partly_crystallised": false, "density_g_cm3": 3.426, "optical_permittivity_zz": 2.626, "gap_ev": {"r2scan": 2.943, "hse06": 4.206, "dielectric_dependent_pbe0": 6.278, "dielectric_dependent_pbe0_with_vibrations": 6.006}, "cations": {"Si": {"anions_around": 4.0, "median_bond_angstrom": 1.627}, "Zn": {"anions_around": 3.812, "median_bond_angstrom": 1.97}}, "largest_force_left_ev_angstrom": 0.051, "structure_from_learned_potential": {"lattice_angstrom": [[12.323, 0.0, 0.0], [0.0, 12.323, 0.0], [0.0, 0.0, 12.323]], "sites_fractional": [["O", 0.5302, 0.9729, 0.0836], ["O", 0.8509, 0.7159, 0.1295], ["Si", 0.5631, 0.9738, 0.5505], ["O", 0.818, 0.768, 0.6466], ["O", 0.2126, 0.2042, 0.0918], ["Zn", 0.4313, 0.8356, 0.3108], ["O", 0.0027, 0.2072, 0.3616], ["O", 0.6896, 0.6395, 0.5167], ["O", 0.6764, 0.336, 0.1214], ["Si", 0.5043, 0.046, 0.1934], ["O", 0.6, 0.7341, 0.0677], ["Zn", 0.2781, 0.5129, 0.8284], ["O", 0.4228, 0.5222, 0.7543], ["Si", 0.8745, 0.1849, 0.3876], ["O", 0.4148, 0.8069, 0.9857], ["Si", 0.0864, 0.9769, 0.5845], ["O", 0.8123, 0.9974, 0.854], ["Zn", 0.5043, 0.8526, 0.75], ["Si", 0.9462, 0.8033, 0.155], ["O", 0.6431, 0.754, 0.3167], ["Si", 0.5227, 0.6023, 0.7648], ["Si", 0.4918, 0.6989, 0.0086], ["Si", 0.8586, 0.7269, 0.7633], ["Si", 0.1018, 0.1196, 0.3875], ["O", 0.7577, 0.7458, 0.8499], ["O", 0.6007, 0.1386, 0.1954], ["Zn", 0.1001, 0.7372, 0.5404], ["Zn", 0.9308, 0.1519, 0.6512], ["O", 0.7396, 0.5219, 0.0057], ["Zn", 0.2918, 0.8066, 0.8659], ["Si", 0.0482, 0.5519, 0.4461], ["O", 0.1516, 0.6291, 0.4101], ["O", 0.4991, 0.9663, 0.2957], ["O", 0.2446, 0.4539, 0.6788], ["O", 0.3462, 0.0876, 0.679], ["O", 0.5485, 0.3429, 0.3609], ["O", 0.9911, 0.5852, 0.9404], ["O", 0.6392, 0.5403, 0.7515], ["Zn", 0.7021, 0.202, 0.5844], ["Si", 0.7196, 0.4591, 0.1209], ["O", 0.5294, 0.6486, 0.8903], ["Zn", 0.675, 0.1799, 0.0579], ["Zn", 0.7093, 0.8906, 0.8795], ["O", 0.2078, 0.5999, 0.1832], ["Zn", 0.6452, 0.2726, 0.2686], ["Zn", 0.3852, 0.4522, 0.617], ["O", 0.421, 0.6089, 0.0734], ["O", 0.847, 0.1773, 0.5149], ["O", 0.6331, 0.9188, 0.4529], ["O", 0.0069, 0.497, 0.3332], ["O", 0.3535, 0.8729, 0.7383], ["O", 0.2477, 0.4422, 0.9616], ["O", 0.217, 0.1725, 0.3665], ["Si", 0.1002, 0.9156, 0.0075], ["Zn", 0.1756, 0.319, 0.0014], ["O", 0.151, 0.6485, 0.6505], ["O", 0.8481, 0.0685, 0.3295], ["O", 0.081, 0.0048, 0.3222], ["O", 0.9993, 0.2492, 0.7465], ["Zn", 0.8327, 0.7136, 0.4933], ["O", 0.6553, 0.139, 0.9121], ["Zn", 0.9493, 0.1344, 0.0265], ["O", 0.211, 0.9381, 0.6027], ["Zn", 0.088, 0.7112, 0.8845], ["Zn", 0.2789, 0.6638, 0.3078], ["Zn", 0.4979, 0.5841, 0.2055], ["O", 0.0291, 0.8085, 0.0523], ["Zn", 0.2593, 0.5756, 0.0419], ["Zn", 0.9661, 0.9484, 0.822], ["O", 0.3687, 0.0053, 0.938], ["Si", 0.1344, 0.5192, 0.653], ["O", 0.7133, 0.941, 0.2419], ["O", 0.8231, 0.8384, 0.3959], ["O", 0.4412, 0.6631, 0.327], ["O", 0.2802, 0.8195, 0.3148], ["O", 0.9637, 0.6393, 0.4942], ["O", 0.3871, 0.102, 0.1729], ["O", 0.6571, 0.3548, 0.5534], ["Zn", 0.6711, 0.5065, 0.6022], ["O", 0.909, 0.9273, 0.1786], ["Si", 0.4691, 0.9346, 0.9754], ["Zn", 0.4356, 0.1752, 0.6029], ["Si", 0.5424, 0.3736, 0.4851], ["Zn", 0.0769, 0.6259, 0.2517], ["O", 0.8468, 0.4684, 0.1644], ["O", 0.0161, 0.0076, 0.9655], ["O", 0.0095, 0.0089, 0.6859], ["Si", 0.763, 0.1226, 0.8425], ["Zn", 0.1891, 0.9169, 0.2486], ["O", 0.0307, 0.2665, 0.9683], ["Si", 0.8169, 0.0169, 0.2116], ["O", 0.8063, 0.282, 0.328], ["O", 0.2377, 0.6578, 0.8964], ["Si", 0.9565, 0.5168, 0.8319], ["O", 0.0805, 0.4686, 0.5421], ["O", 0.4322, 0.9409, 0.5507], ["O", 0.9674, 0.7864, 0.8049], ["Si", 0.7003, 0.8674, 0.3522], ["Zn", 0.2885, 0.081, 0.0405], ["O", 0.0369, 0.8742, 0.5155], ["Si", 0.3338, 0.9639, 0.644], ["O", 0.5744, 0.1057, 0.5549], ["O", 0.4423, 0.3169, 0.554], ["Zn", 0.5639, 0.6364, 0.4221], ["O", 0.8182, 0.1063, 0.1161], ["O", 0.1837, 0.9574, 0.0987], ["Zn", 0.2725, 0.1896, 0.2308], ["O", 0.0149, 0.7699, 0.2626], ["Zn", 0.9719, 0.8939, 0.3718], ["O", 0.0616, 0.4923, 0.7603], ["Zn", 0.6993, 0.6998, 0.1792], ["O", 0.8713, 0.5933, 0.7645], ["Zn", 0.6623, 0.762, 0.6221], ["O", 0.6157, 0.9117, 0.6553], ["O", 0.5602, 0.9099, 0.8833], ["Zn", 0.8986, 0.3989, 0.2914], ["Si", 0.9535, 0.282, 0.8611], ["O", 0.5113, 0.5027, 0.5112], ["O", 0.0822, 0.0895, 0.5154], ["O", 0.856, 0.1989, 0.904], ["Zn", 0.699, 0.6039, 0.8876], ["O", 0.7699, 0.1556, 0.7164], ["O", 0.1523, 0.8659, 0.8986], ["O", 0.8995, 0.4041, 0.8633], ["O", 0.6462, 0.5393, 0.1995], ["O", 0.525, 0.7073, 0.6862], ["Zn", 0.8892, 0.5772, 0.055]]}, "structure_after_r2scan": {"lattice_angstrom": [[12.478, -0.062, 0.287], [-0.062, 12.024, -0.074], [0.287, -0.074, 12.497]], "sites_fractional": [["O", 0.5273, 0.9674, 0.0854], ["O", 0.8494, 0.7193, 0.1297], ["Si", 0.5584, 0.9761, 0.55], ["O", 0.8154, 0.7673, 0.6542], ["O", 0.2261, 0.2103, 0.0762], ["Zn", 0.4291, 0.8321, 0.3064], ["O", 0.9999, 0.2128, 0.3659], ["O", 0.6907, 0.6454, 0.5187], ["O", 0.6889, 0.331, 0.1232], ["Si", 0.4959, 0.0443, 0.1937], ["O", 0.5836, 0.7193, 0.0932], ["Zn", 0.2822, 0.519, 0.825], ["O", 0.4311, 0.5143, 0.76], ["Si", 0.8722, 0.1904, 0.3911], ["O", 0.4191, 0.7908, 0.9936], ["Si", 0.0893, 0.9837, 0.5798], ["O", 0.8097, 0.9933, 0.8442], ["Zn", 0.4976, 0.8597, 0.754], ["Si", 0.9459, 0.8049, 0.1564], ["O", 0.6513, 0.7477, 0.3232], ["Si", 0.5309, 0.5945, 0.7776], ["Si", 0.4908, 0.6804, 0.0177], ["Si", 0.8616, 0.7244, 0.7643], ["Si", 0.1017, 0.1285, 0.3834], ["O", 0.7658, 0.7363, 0.8592], ["O", 0.5891, 0.1414, 0.1931], ["Zn", 0.0952, 0.7409, 0.5448], ["Zn", 0.9232, 0.1542, 0.649], ["O", 0.7468, 0.5244, 0.0112], ["Zn", 0.2959, 0.822, 0.878], ["Si", 0.0501, 0.5538, 0.4483], ["O", 0.1507, 0.6374, 0.4116], ["O", 0.4946, 0.9677, 0.2969], ["O", 0.2513, 0.4755, 0.6722], ["O", 0.3415, 0.0897, 0.6839], ["O", 0.553, 0.341, 0.3629], ["O", 0.9957, 0.5903, 0.9308], ["O", 0.6449, 0.5307, 0.7514], ["Zn", 0.6983, 0.2035, 0.5903], ["Si", 0.7286, 0.4584, 0.1243], ["O", 0.5419, 0.6287, 0.9046], ["Zn", 0.6724, 0.1768, 0.0595], ["Zn", 0.7106, 0.882, 0.8793], ["O", 0.2059, 0.592, 0.1844], ["Zn", 0.6495, 0.2707, 0.2683], ["Zn", 0.3926, 0.4671, 0.615], ["O", 0.4163, 0.588, 0.0784], ["O", 0.8438, 0.1794, 0.5176], ["O", 0.6289, 0.9223, 0.4509], ["O", 0.0097, 0.497, 0.3384], ["O", 0.3494, 0.8701, 0.7345], ["O", 0.2377, 0.4452, 0.9517], ["O", 0.2119, 0.1892, 0.353], ["Si", 0.0933, 0.915, 0.002], ["Zn", 0.1687, 0.3166, 0.9893], ["O", 0.1328, 0.6588, 0.6639], ["O", 0.845, 0.073, 0.3308], ["O", 0.082, 0.0107, 0.3182], ["O", 0.9949, 0.2458, 0.7457], ["Zn", 0.8348, 0.7176, 0.4987], ["O", 0.6536, 0.1318, 0.9175], ["Zn", 0.9387, 0.1308, 0.0253], ["O", 0.2095, 0.9401, 0.6025], ["Zn", 0.1004, 0.7121, 0.8508], ["Zn", 0.2803, 0.661, 0.3012], ["Zn", 0.5035, 0.5849, 0.2044], ["O", 0.0298, 0.8055, 0.0541], ["Zn", 0.2553, 0.5748, 0.04], ["Zn", 0.9667, 0.9514, 0.8166], ["O", 0.3699, 0.9817, 0.9397], ["Si", 0.1345, 0.524, 0.6533], ["O", 0.7157, 0.9379, 0.2465], ["O", 0.8236, 0.844, 0.4022], ["O", 0.4413, 0.6649, 0.3275], ["O", 0.2791, 0.8211, 0.2931], ["O", 0.9627, 0.6387, 0.5011], ["O", 0.3772, 0.0915, 0.1718], ["O", 0.6547, 0.3561, 0.5516], ["Zn", 0.6733, 0.51, 0.5992], ["O", 0.9125, 0.9329, 0.1802], ["Si", 0.4726, 0.9196, 0.9814], ["Zn", 0.4296, 0.1793, 0.6042], ["Si", 0.5443, 0.3745, 0.4849], ["Zn", 0.0784, 0.6298, 0.2537], ["O", 0.8536, 0.4723, 0.1636], ["O", 0.0058, 0.0029, 0.9621], ["O", 0.0085, 0.0141, 0.6802], ["Si", 0.7594, 0.1203, 0.8421], ["Zn", 0.191, 0.9233, 0.2364], ["O", 0.0263, 0.2601, 0.9641], ["Si", 0.8169, 0.0188, 0.2156], ["O", 0.8057, 0.288, 0.3341], ["O", 0.2432, 0.6646, 0.8943], ["Si", 0.9605, 0.5144, 0.8299], ["O", 0.0881, 0.4732, 0.5422], ["O", 0.4288, 0.9433, 0.5494], ["O", 0.9702, 0.7873, 0.7959], ["Si", 0.704, 0.866, 0.3573], ["Zn", 0.2915, 0.075, 0.0354], ["O", 0.0406, 0.8802, 0.5096], ["Si", 0.3299, 0.9637, 0.6444], ["O", 0.5707, 0.1109, 0.5579], ["O", 0.4415, 0.3221, 0.555], ["Zn", 0.5683, 0.6386, 0.4189], ["O", 0.8125, 0.1079, 0.121], ["O", 0.1739, 0.9636, 0.0891], ["Zn", 0.2668, 0.1981, 0.2163], ["O", 0.0073, 0.7697, 0.2626], ["Zn", 0.9738, 0.8975, 0.3714], ["O", 0.0631, 0.4797, 0.7565], ["Zn", 0.7019, 0.6974, 0.1806], ["O", 0.8768, 0.5873, 0.7621], ["Zn", 0.6624, 0.7634, 0.6299], ["O", 0.6072, 0.9146, 0.6524], ["O", 0.563, 0.8986, 0.8862], ["Zn", 0.8973, 0.4075, 0.2916], ["Si", 0.9509, 0.278, 0.8617], ["O", 0.5155, 0.5087, 0.5084], ["O", 0.0915, 0.0974, 0.5107], ["O", 0.8513, 0.1951, 0.9045], ["Zn", 0.7134, 0.5805, 0.8804], ["O", 0.7645, 0.161, 0.7196], ["O", 0.1495, 0.8703, 0.8915], ["O", 0.8993, 0.403, 0.8691], ["O", 0.651, 0.534, 0.206], ["O", 0.5332, 0.7064, 0.7081], ["Zn", 0.8959, 0.5832, 0.0491]]}, "run_times": ["r²SCAN and HSE06 on the channel's crystal in our DFT code (8 atoms): 8 s on 16 vCPUs (Intel Xeon).", "melt, quench and vibrations of the glass with PET-MAD, 6 runs (127 atoms): 2,845 to 3,026 s each on 4 vCPUs (AMD EPYC).", "r²SCAN relaxation of the glass in our DFT code, 6 runs (127 atoms): 466 to 552 s each on 16 vCPUs (AMD EPYC, Intel Xeon).", "levels of the glass in our DFT code, once with HSE06 and twice with dielectric-dependent PBE0, 6 runs (127 atoms): 373 to 699 s each on 16 vCPUs (AMD EPYC).", "melt and quench of the insulator on the channel with PET-MAD, 10 runs (300 atoms): 920 to 1,855 s each on 16 vCPUs (AMD EPYC, Intel Xeon).", "r²SCAN relaxation of the stack in our DFT code, 10 runs (396 atoms): 322 to 882 s each on 16 vCPUs (Intel Xeon)."]}